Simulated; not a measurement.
{"formula": "Mg4P6N12S", "space_group": "I-43m", "property": "point defect", "of": {"defect": "Li on Mg's site"}, "method": {"name": "DD-RSH-CAM supercell at one k-point, with the atoms held where r²SCAN left them after a search in PBEsol, and corrected for its size", "program": "VASP 6.6.1, with our DFT code for the band gap and the permittivities, and pydefect 0.10.1 for the correction", "known_error": "Four deep acceptors' levels were 0.4 to 1.2 eV deeper than measured."}, "notes": ["VASP then ran DD-RSH-CAM on four of the defect's structures and on the perfect cell, with the atoms held. Those are the states that were stable in r²SCAN or might become so, and the hybrid hasn't tested any other charge. The valence-band top is the perfect cell's highest level, moved by r²SCAN's step from its k-point to the true top, and the gap of 7.6 eV is DD-RSH-CAM's by our DFT code. DD-RSH-CAM's share of exact exchange falls from 100% at short range to 27% at long range, which is the inverse of the crystal's electronic permittivity, and is half way between at 0.4 Å.", "This Li has no valence electron left to give once the defect's charge is −1, so at +3 the further holes are on the host's atoms. Only the nearest neighbours are listed, so longer bonds may be left out.", "The remaining notes are on the crystal's structure and ground state.", "The gap in r²SCAN is typically 20 to 30% too narrow, by our tests."], "caution": "Some of these results are doubtful; see the notes after them.", "structure": {"cell": {"a": 8.285}, "sites": [["Mg", "8c", 0.1713, 0.1713, 0.1713], ["P", "12d", 0.25, 0.5, 0], ["N", "24g", 0.1428, 0.1428, 0.4173], ["S", "2a", 0, 0, 0]], "relaxed_in": "r²SCAN", "starting_structure": "a measured one from the Crystallography Open Database"}, "values": {"host_band_gap_eV": 7.56, "stable_charges": null, "transition_levels": [{"charges": "+3/0", "above_valence_band_eV": null, "below_conduction_band_eV": null}, {"charges": "0/-1", "above_valence_band_eV": 1.88, "below_conduction_band_eV": 5.68}]}, "ground_state": {"method": "r²SCAN", "program": "our DFT code", "energy_above_hull_meV_per_atom": 0, "magnetic_order": "none"}, "notes_on_the_results": {"notes": ["Charges from +3 to −1 were calculated, in a supercell of 92 atoms whose images lie 11.7 Å apart. There, at one mean-value k-point, away from Γ, VASP relaxed 18 defect structures with PBEsol, and then, with r²SCAN, the best at each charge that the defect held. A relaxation stops, often at its first step in the second functional, once it is predicted to gain under 4 meV more in the first or 8 meV in the second, and that gain is counted. One that runs out of steps may have up to 50 meV left. The size correction (after Kumagai and Oba) uses a static permittivity of 7.4.", "As the Fermi level rises through the gap, the defect's charge seems to go from +3 to 0, then −1. (+3/0) isn't settled: at a charge of +2, its electron might trap itself in so polar a crystal, and no distortion that would trap it was calculated. The charge of 0 may not be stable at all, since the state at a charge of +1 may lie lower. (0/−1) lies 1.88 eV above the valence-band top and 5.68 eV below the conduction-band bottom.", "Counting from the valence-band top, the study from r²SCAN's energies, in HSE06's gap of 6.4 eV, has (0/−1) at 1.47 eV. That puts (0/−1) 4.88 eV below HSE06's conduction-band bottom. That study's energy at a charge of 0 isn't plain r²SCAN's, whose self-interaction tends to spread a carrier. The trapped hole's energy is taken from its orbital, as calculated in the same structure without that carrier.", "At a charge of −1, it has 3 N at 2.05 Å and 1 S at 2.55 Å, where Mg had 3 N at 2.07 Å and 1 S at 2.46 Å. At a charge of 0, with one unpaired electron and 90% of the atoms' spin on one S, it has 3 N at 1.94 Å, where Mg had 3 N at 2.07 Å and 1 S at 2.46 Å (of which 1 S is now 3.23 Å away), and lies 0.4 Å off the site. At a charge of +3, it has 3 N at 1.99 to 2.08 Å and 1 S at 2.42 Å, where Mg had 3 N at 2.07 Å and 1 S at 2.46 Å, and lies 0.3 Å off the site, and one N atom has moved 1.1 Å off its site, and two N have formed a bond of 1.34 Å.", "At a charge of +3, DD-RSH-CAM leaves a force of 3.4 eV/Å, net of any in the perfect cell, on an atom, so that state might gain up to some tenths of an eV by relaxing. With self-interaction taken out, the study in r²SCAN traps a hole 1.47 eV from the valence-band top, at a charge of 0. Methods can differ by half an eV or more on such a carrier, even on one structure.", "These further numbers aren't settled. By DD-RSH-CAM's own states, at +3, 0 and −1, (+3/0) lies 0.19 eV above the valence-band top.", "No starting structure put a second hole into the first one's distortion, so a state with two may lie lower than any here, which would deepen its level or add one."]}, "run_times": {"this_property": ["Our DFT code, r²SCAN DFPT permittivity and Born charges with their ground state (23 atoms, 32 k-points, further k-points of its own for the field's response): 8 s on 16 vCPUs (AMD EPYC).", "Our DFT code, RPA@r²SCAN dielectric matrix at one q-point with its ground state (23 atoms, 2 k-points, 1,186 empty bands, 150 eV screening cutoff): 33 s on 16 vCPUs (AMD EPYC).", "Our DFT code, DD-RSH-CAM single point (23 atoms, 3×3×3 k-mesh): 33 s on 16 vCPUs (AMD EPYC).", "Our DFT code, DD-RSH-CAM's screened stand-in single point with band energies (23 atoms, 3×3×3 k-mesh, bands at 2 k-points): 46 s on 16 vCPUs (AMD EPYC).", "Our DFT code, r²SCAN single point (23 atoms, 32 k-points): 11 s on 4 vCPUs (AMD EPYC).", "Our DFT code, HSE06 single point with band energies (23 atoms, 3×3×3 k-mesh, bands at 2 k-points): 33 s on 16 vCPUs (AMD EPYC).", "Our DFT code, r²SCAN single point with band energies (23 atoms, 4×4×4 k-mesh, bands at 4 k-points): 13 s on 4 vCPUs (AMD EPYC).", "Our DFT code, r²SCAN DFPT Γ-point phonons, permittivity and Born charges with their ground state (23 atoms, 32 k-points, further k-points of its own for the field's response): 92 s on 16 vCPUs (Intel Xeon).", "pydefect, finite-size charge corrections, 26 runs: 2 to 4 s each on 4 vCPUs, summing to 63 s.", "Its runs, timed or not, include those on the perfect crystal, and the semilocal search for the defect's structures."]}}